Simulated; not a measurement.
{"material": "amorphous SiO₂/largely crystalline HfO₂ with an oxide layer of 50% Ba and 50% Bi", "family": "dipole layers between amorphous silica and largely crystalline hafnia", "design": {"dopant": "Ba", "codopant": "Bi", "share": 50}, "added_cations_1e14_per_cm2": {"Ba": 3.63, "Bi": 3.63}, "method": "Learned potentials made this structure. NEP89 quenched the two films, and PET-MAD relaxed them, and then, with every mass set to 25 u, melted the middle of the stack at 5000 K, held it at 3200 K for 4.5 ps, cooled it to 1400 K in 9 ps and then to 100 K, and relaxed it. r²SCAN at 500 eV (PAW, Γ point, dipole correction) then relaxed it for up to 12 steps, towards 0.12 eV/Å. Atoms tagged 0 stayed where the potentials put them, and those tagged 2 moved as one body. The undoped stacks' and crystalline oxides' values were calculated beforehand in the DFT code, with the same PAW files. A threshold shift is the vacuum step of a blank, which is the same stack with a layer of HfO₂, less this stack's.", "check_against_measurements": "This method missed its check: for six elements, differences between mean shifts were 0.32 V off, where 0.25 was allowed and predicting no change gives 0.44. That supports a large change's direction, and not its size. The other quantities are unchecked. No measured shift was compared for Ba. No measured shift was compared for Bi.", "limits": "There is no silicon channel, gate metal or fixed charge, and the layer was put at the interface by hand. The potentials have no explicit long-range electrostatics. PET-MAD's energies favour large dipoles more than r²SCAN's do, so it probably exaggerates differences between layers. The slab's free faces can set its gap. The melt's height is fixed by an assumed volume for each oxide, which the added thickness mostly repeats.", "note": "This is one small glass. Its step scatters from glass to glass by 0.6 to 1.2 V, depending on the layer, so only the mean of many is a prediction. A state's shares are as the DFT code divides it among the atoms, and another division would give other shares.", "zero_of_the_shifts": "The blank only adds HfO₂ to HfO₂, which should shift nothing, yet its vacuum step lies 0.26 ± 0.05 V from that of the stack with no layer, for an unknown cause. So the zero of these shifts is unsure by about that much, and those from the blank were mostly more negative than the measured ones.", "threshold_shift_of_all_cells_V": {"mean": -1.156, "standard_error": 0.077, "cells": 127, "mean_from_the_stack_with_no_layer": -0.893}, "r2SCAN": {"vacuum_step_hafnia_less_silica_eV": -0.124, "slab_gap_eV": 3.139, "highest_filled_state_shares": {"Si": 0.0, "O": 0.92, "Hf": 0.03, "Ba": 0.0, "Bi": 0.05}, "lowest_empty_state_shares": {"Si": 0.02, "O": 0.45, "Hf": 0.01, "Ba": 0.04, "Bi": 0.48}, "threshold_shift_V": -2.018, "largest_force_left_eV_per_angstrom": 0.075, "dopants": {"Ba": {"effective_coordination_number": 5.92, "oxygen_bond_angstrom": 2.739, "share_of_its_oxygens_on_Si": 0.61, "share_of_its_oxygens_on_Hf": 0.39}, "Bi": {"effective_coordination_number": 3.53, "oxygen_bond_angstrom": 2.18, "share_of_its_oxygens_on_Si": 0.5, "share_of_its_oxygens_on_Hf": 0.56}}, "Si_O_Si_bridges": 42, "oxygens_on_one_Si": 12, "O_O_bonds": 0}, "structure_from_the_learned_potentials": {"cell_angstrom": [10.5, 10.5, 30.0], "elements": "Si Si O O O Si O Si Si O O Si O O Si O O O O O O Si O O Si Si Si Si O O O Si O O O O Si O Si O O O O O Si O O O Si O O Si O Si O O Si O O O Si O Si O O O O O Si O Si O Hf O Hf O O O O O O O O O Hf Hf Hf Hf O O O O O O O Hf Hf Hf O O O O O Hf Hf O O O O Hf O Hf O O O Hf O Hf Hf O Hf O O Hf O O O O Hf Hf Hf O Hf O O O O O Hf O Hf O O O O Ba O Bi Bi O O O O Ba Bi O O Bi O O Ba Ba", "tags": "110100111011100001001011010000100110001000000011011111000101111100111011111111111121212121222112112221222221222212122122121212212121112121111222111111111111111111", "positions_angstrom": [[7.23, 2.236, 14.215], [5.758, 7.563, 9.693], [6.332, 1.3, 5.372], [1.032, 5.776, 12.615], [5.314, 8.679, 8.579], [4.929, 1.329, 6.225], [4.04, 2.0, 12.129], [8.509, 4.44, 10.601], [10.491, 6.033, 13.912], [9.841, 3.925, 7.099], [8.509, 3.072, 11.434], [8.5, 1.48, 11.584], [1.142, 3.378, 11.567], [1.359, 10.039, 5.618], [8.41, 9.022, 7.566], [3.289, 8.158, 5.798], [5.456, 6.79, 6.595], [7.387, 5.286, 11.417], [3.045, 9.826, 7.811], [9.927, 9.384, 7.137], [4.503, 6.609, 10.206], [8.284, 3.799, 7.56], [2.018, 1.003, 10.734], [0.389, 4.973, 15.07], [10.483, 0.13, 6.263], [7.452, 5.232, 13.059], [7.74, 1.018, 6.146], [6.879, 6.454, 7.289], [4.402, 2.863, 6.305], [0.426, 1.409, 7.133], [3.449, 9.947, 12.529], [3.821, 6.833, 6.578], [3.861, 0.31, 5.535], [5.273, 9.437, 14.696], [8.315, 2.231, 15.451], [8.003, 7.577, 6.961], [0.567, 2.962, 7.525], [3.082, 6.84, 8.056], [0.84, 2.112, 10.573], [7.867, 2.301, 7.132], [8.279, 9.181, 9.158], [9.19, 0.723, 5.392], [6.716, 6.516, 8.908], [3.444, 5.372, 5.951], [4.472, 10.071, 8.584], [1.948, 3.514, 6.95], [8.007, 1.28, 13.119], [4.306, 0.023, 10.123], [2.856, 9.693, 6.181], [7.051, 3.787, 13.692], [10.086, 1.2, 11.176], [3.41, 5.803, 9.255], [6.482, 8.392, 10.881], [8.881, 0.792, 16.061], [8.104, 3.951, 9.152], [0.556, 2.949, 9.143], [3.469, 4.04, 6.901], [8.952, 5.696, 13.398], [7.447, 10.14, 6.928], [6.342, 6.318, 13.569], [3.55, 0.709, 11.396], [7.782, 5.333, 15.972], [0.942, 4.961, 11.212], [9.958, 5.183, 10.584], [3.98, 4.497, 8.406], [5.157, 0.792, 7.759], [2.151, 5.456, 10.224], [7.542, 0.509, 10.722], [3.767, 9.349, 14.075], [7.414, 4.981, 6.864], [7.828, 9.372, 10.7], [8.819, 9.031, 11.892], [7.734, 4.636, 20.503], [9.548, 1.208, 17.48], [7.672, 9.745, 20.511], [1.164, 0.821, 19.402], [0.396, 8.604, 18.882], [5.886, 8.774, 20.832], [5.993, 5.78, 20.55], [6.118, 3.24, 20.971], [4.186, 1.028, 19.458], [7.87, 8.461, 18.982], [2.412, 9.603, 24.62], [9.554, 5.716, 20.6], [2.41, 2.919, 23.094], [2.588, 2.334, 19.139], [5.91, 8.168, 23.1], [9.441, 7.189, 19.203], [4.16, 6.765, 22.614], [4.134, 7.168, 19.615], [9.412, 9.599, 24.625], [7.66, 9.287, 22.807], [2.41, 1.543, 24.567], [9.423, 8.44, 21.014], [4.339, 4.866, 14.998], [4.162, 0.254, 24.192], [5.931, 4.73, 16.302], [9.538, 1.992, 19.342], [2.411, 6.793, 24.57], [0.661, 9.286, 22.804], [0.664, 6.766, 22.613], [9.931, 0.046, 15.109], [0.66, 4.036, 22.802], [5.911, 2.92, 23.094], [7.662, 0.252, 24.193], [2.408, 4.352, 24.621], [7.659, 6.767, 22.614], [7.897, 3.234, 19.02], [4.16, 1.516, 22.61], [7.661, 5.503, 24.193], [0.663, 1.515, 22.609], [9.411, 2.919, 23.094], [0.609, 3.381, 19.012], [5.912, 4.348, 24.624], [10.355, 6.216, 17.689], [4.16, 5.503, 24.195], [7.662, 1.515, 22.61], [6.139, 7.19, 18.952], [0.662, 5.502, 24.192], [9.411, 6.79, 24.567], [0.604, 9.685, 20.516], [4.161, 4.037, 22.806], [2.092, 5.777, 20.164], [9.411, 8.169, 23.098], [2.455, 8.995, 20.938], [4.164, 9.289, 22.803], [9.411, 1.539, 24.563], [7.786, 5.92, 18.837], [2.412, 8.169, 23.097], [4.053, 9.354, 19.696], [0.662, 0.254, 24.19], [5.452, 8.965, 18.122], [4.012, 5.33, 20.652], [5.81, 1.748, 14.726], [5.91, 9.597, 24.628], [9.426, 3.221, 21.038], [9.412, 4.35, 24.622], [2.47, 1.87, 17.155], [5.852, 2.368, 19.213], [9.389, 0.423, 20.547], [0.689, 4.518, 20.702], [5.912, 1.537, 24.562], [7.662, 4.037, 22.804], [5.908, 6.788, 24.569], [2.298, 3.212, 21.04], [3.328, 2.427, 14.521], [10.486, 7.565, 14.309], [4.233, 5.998, 13.242], [1.442, 10.479, 17.048], [3.399, 7.746, 14.013], [2.713, 10.178, 15.0], [7.599, 10.271, 16.227], [5.327, 6.173, 17.407], [0.606, 9.622, 13.0], [9.56, 4.518, 16.734], [4.056, 3.843, 19.246], [6.974, 0.725, 19.391], [5.536, 0.061, 16.568], [2.938, 9.344, 18.032], [5.768, 3.048, 17.304], [7.921, 8.426, 14.322], [2.45, 6.784, 17.585]]}, "structure_after_r2SCAN": {"cell_angstrom": [10.5, 10.5, 30.0], "elements": "Si Si O O O Si O Si Si O O Si O O Si O O O O O O Si O O Si Si Si Si O O O Si O O O O Si O Si O O O O O Si O O O Si O O Si O Si O O Si O O O Si O Si O O O O O Si O Si O Hf O Hf O O O O O O O O O Hf Hf Hf Hf O O O O O O O Hf Hf Hf O O O O O Hf Hf O O O O Hf O Hf O O O Hf O Hf Hf O Hf O O Hf O O O O Hf Hf Hf O Hf O O O O O Hf O Hf O O O O Ba O Bi Bi O O O O Ba Bi O O Bi O O Ba Ba", "tags": "110100111011100001001011010000100110001000000011011111000101111100111011111111111121212121222112112221222221222212122122121212212121112121111222111111111111111111", "positions_angstrom": [[7.231, 2.544, 14.125], [5.78, 7.58, 9.696], [6.332, 1.3, 5.372], [1.102, 5.932, 12.5], [5.314, 8.679, 8.579], [4.929, 1.329, 6.225], [4.064, 2.135, 12.01], [8.509, 4.532, 10.571], [10.551, 6.226, 13.779], [9.841, 3.925, 7.099], [8.511, 3.19, 11.44], [8.454, 1.588, 11.56], [1.123, 3.459, 11.568], [1.359, 10.039, 5.618], [8.41, 9.022, 7.566], [3.289, 8.158, 5.798], [5.456, 6.79, 6.595], [7.397, 5.444, 11.322], [3.045, 9.826, 7.811], [9.927, 9.384, 7.137], [4.52, 6.624, 10.193], [8.284, 3.799, 7.56], [1.994, 1.062, 10.768], [0.448, 5.156, 14.918], [10.483, 0.13, 6.263], [7.502, 5.525, 12.958], [7.74, 1.018, 6.146], [6.879, 6.454, 7.289], [4.402, 2.863, 6.305], [0.426, 1.409, 7.133], [3.527, 10.054, 12.463], [3.821, 6.833, 6.578], [3.861, 0.31, 5.535], [5.37, 9.784, 14.636], [8.412, 2.606, 15.256], [8.003, 7.577, 6.961], [0.567, 2.962, 7.525], [3.082, 6.84, 8.056], [0.823, 2.175, 10.592], [7.867, 2.301, 7.132], [8.279, 9.181, 9.158], [9.19, 0.723, 5.392], [6.716, 6.516, 8.908], [3.444, 5.372, 5.951], [4.472, 10.071, 8.584], [1.948, 3.514, 6.95], [7.863, 1.458, 13.059], [4.28, 0.076, 10.087], [2.856, 9.693, 6.181], [7.044, 4.12, 13.648], [10.051, 1.297, 11.185], [3.435, 5.81, 9.247], [6.482, 8.446, 10.866], [9.002, 1.193, 15.898], [8.104, 3.951, 9.152], [0.556, 2.949, 9.143], [3.469, 4.04, 6.901], [9.041, 5.905, 13.193], [7.447, 10.14, 6.928], [6.413, 6.629, 13.482], [3.568, 0.812, 11.352], [7.956, 5.907, 15.717], [0.945, 5.036, 11.16], [9.973, 5.248, 10.505], [3.98, 4.497, 8.406], [5.157, 0.792, 7.759], [2.155, 5.468, 10.162], [7.547, 0.589, 10.662], [3.854, 9.686, 14.063], [7.414, 4.981, 6.864], [7.825, 9.446, 10.702], [8.802, 9.162, 11.914], [7.997, 5.157, 20.277], [9.717, 1.671, 17.281], [7.923, 10.25, 20.265], [1.403, 1.348, 19.19], [0.644, 9.162, 18.642], [6.148, 9.286, 20.614], [6.255, 6.289, 20.302], [6.358, 3.775, 20.731], [4.428, 1.54, 19.232], [8.12, 8.958, 18.734], [2.68, 10.151, 24.374], [9.827, 6.245, 20.349], [2.678, 3.467, 22.849], [2.859, 2.856, 18.902], [6.178, 8.716, 22.854], [9.707, 7.721, 18.961], [4.429, 7.312, 22.368], [4.397, 7.668, 19.392], [9.68, 10.147, 24.379], [7.928, 9.834, 22.562], [2.678, 2.091, 24.321], [9.69, 8.959, 20.765], [4.366, 5.26, 14.875], [4.431, 0.801, 23.946], [6.113, 5.208, 16.008], [9.811, 2.508, 19.128], [2.679, 7.341, 24.324], [0.929, 9.834, 22.559], [0.932, 7.313, 22.368], [10.029, 0.394, 14.961], [0.928, 4.584, 22.556], [6.179, 3.468, 22.849], [7.93, 0.8, 23.947], [2.676, 4.899, 24.375], [7.927, 7.314, 22.368], [8.153, 3.731, 18.824], [4.428, 2.063, 22.365], [7.929, 6.051, 23.948], [0.931, 2.062, 22.363], [9.679, 3.466, 22.848], [0.875, 3.904, 18.769], [6.18, 4.895, 24.378], [10.586, 6.754, 17.416], [4.428, 6.051, 23.95], [7.93, 2.062, 22.364], [6.386, 7.666, 18.698], [0.93, 6.05, 23.946], [9.679, 7.338, 24.322], [0.851, 10.21, 20.31], [4.429, 4.585, 22.561], [2.359, 6.297, 19.903], [9.679, 8.716, 22.853], [2.699, 9.505, 20.701], [4.432, 9.837, 22.557], [9.679, 2.086, 24.317], [8.068, 6.411, 18.583], [2.68, 8.717, 22.852], [4.324, 9.848, 19.509], [0.93, 0.801, 23.945], [5.688, 9.435, 17.933], [4.269, 5.822, 20.42], [5.794, 2.128, 14.646], [6.178, 10.145, 24.383], [9.704, 3.752, 20.797], [9.68, 4.897, 24.376], [2.699, 2.354, 16.945], [6.11, 2.883, 18.989], [9.631, 0.94, 20.316], [0.958, 5.047, 20.462], [6.18, 2.085, 24.316], [7.93, 4.585, 22.559], [6.176, 7.336, 24.324], [2.583, 3.77, 20.795], [3.27, 2.862, 14.337], [10.572, 7.752, 14.193], [4.26, 6.445, 13.191], [1.626, 10.952, 16.94], [3.445, 8.088, 14.197], [2.826, 10.64, 14.874], [7.699, 10.718, 16.109], [5.575, 6.673, 17.129], [0.67, 9.814, 12.919], [9.642, 5.027, 16.657], [4.314, 4.351, 18.98], [7.183, 1.217, 19.184], [5.623, 0.535, 16.421], [3.201, 9.865, 17.828], [6.088, 3.606, 17.09], [8.04, 8.631, 14.496], [2.737, 7.291, 17.329]]}, "run_times": ["melt and quench of 2 cells with the learned potential PET-MAD, 64 runs (162 atoms): 2,281 to 5,493 s each on 4 vCPUs (AMD EPYC, Intel Xeon).", "r²SCAN relaxation, 128 runs (162 atoms): 98 to 1,058 s each on 16 vCPUs (AMD EPYC, Intel Xeon).", "HSE06 single point, 4 runs (162 atoms): 398 to 1,083 s each on 16 vCPUs (AMD EPYC, Intel Xeon)."]}